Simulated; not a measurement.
{"formula": "Li4B2O5", "space_group": "C2/c", "property": "relaxed structure and formation energy", "method": {"name": "r²SCAN", "program": "dft", "known_error": "On oxides and halides in our tests, it missed measured formation enthalpies by 0.07 eV per atom and volumes by 1% on average. Its competing phases and elements may have used any of our builds. Put on one zero, their energies agreed within 0.13 meV per atom in nine of ten, but about one magnetic run in fifty ended in another state."}, "notes": ["The hull is built from a list of measured and predicted phases of these elements, in the same method. Most of those were relaxed by a learned potential and then loosely by DFT, which in a few left the potential's cell as it was.", "A label such as Li1 counts that element's sites, in the structure's order.", "The formation energy is relative to bcc Li, α-rhombohedral B and O₂ molecules.", "The relaxed crystal is itself among the listed phases, one from the Materials Project.", "The gap in r²SCAN is typically 20 to 30% too narrow, by our tests."], "caution": "Some of these results are doubtful; see the notes after them.", "structure": {"cell": {"a": 9.398, "b": 7, "c": 6.201, "beta": 108.21}, "sites": [["Li", "8f", 0.1315, 0.2005, 0.2731], ["Li", "8f", 0.1379, 0.4776, 0.9967], ["B", "8f", 0.092, 0.1469, 0.6466], ["O", "4e", 0, 0.9556, 0.25], ["O", "8f", 0.0286, 0.2948, 0.5087], ["O", "8f", 0.2337, 0.0796, 0.689]], "relaxed_in": "r²SCAN", "before_relaxation": {"source": "a calculated one from the Materials Project", "space_group": "C2/c", "cell": {"a": 9.66, "b": 7.178, "c": 6.057, "beta": 108.83}, "sites": [["Li", "8f", 0.1314, 0.1968, 0.2648], ["Li", "8f", 0.1339, 0.4759, 0.9673], ["B", "8f", 0.096, 0.1513, 0.6588], ["O", "4e", 0, 0.9546, 0.25], ["O", "8f", 0.0361, 0.2993, 0.519], ["O", "8f", 0.2363, 0.0885, 0.7151]]}}, "values": {"formation_energy_eV_per_atom": -2.431, "energy_above_hull_meV_per_atom": 41, "cohesive_energy_eV_per_atom": 5.42, "band_gap_eV": 5.62, "gap_is_direct": false, "least_direct_gap_eV": 5.74, "density_g_per_cm3": 2.22, "volume_Å3_per_atom": 8.81, "magnetic_order": "none", "dimensions_of_bonding": 3, "is_polar": false, "nearest_neighbours_Å": {"B–O": 1.36, "Li–O": 1.91}, "neighbours": {"Li1": "6 O (5 at 1.96 to 2.31 and 1 at 2.60 Å) and 4 Li at 2.40 to 2.69 Å [1 more O at 3.06 Å]", "Li2": "4 O at 1.91 to 2.04 Å [LiO₄, with angles of 96 to 144°]", "B": "3 O (2 at 1.36 and 1 at 1.42 Å)", "O1": "2 B at 1.42 Å (119° apart) and 2 Li at 2.09 Å", "O2": "1 B at 1.36 Å and 4 Li at 1.91 to 2.09 Å", "O3": "1 B at 1.36 Å and 5 Li (3 at 1.96 to 2.04, 1 at 2.31 and 1 at 2.60 Å)"}, "shortest_distances_of_other_pairs_Å": {"Li–B": 2.49}, "lowest_mixture_of_other_formulas": [{"formula": "Li3BO3", "space_group": "P2_1/c", "share_of_atoms": 0.636, "formation_energy_eV_per_atom": -2.42, "structure_is_from": "the Materials Project"}, {"formula": "LiBO2", "space_group": "I-42d", "share_of_atoms": 0.364, "formation_energy_eV_per_atom": -2.562, "structure_is_from": "the Materials Project"}], "energy_above_that_mixture_meV_per_atom": 41}, "notes_on_the_results": {"notes": ["DFT reaches this structure both by itself and after a learned potential has taken the relaxation's first steps. No distortion of lower symmetry was looked for, except any that an order of spins or orbitals brings, so the crystal may be unstable against one.", "Through its 6 O, Li1 shares a face with 1 Li, edges with 4 Li and 2 B, and corners with 8 Li (Li–O–Li 101 to 164°) and 3 B. Through its 4 O, Li2 shares edges with 4 Li, and corners with 6 Li (Li–O–Li 101 to 164°) and 4 B. Through its 3 O, B shares edges with 2 Li, and corners with 7 Li and 1 B (B–O–B 119°).", "Learned potentials relaxed some other structures of this formula and put them higher, and DFT didn't calculate them, so one may still be lower. The nearest is in space group P-1, and is estimated to lie about 30 meV per atom higher.", "No moments survive from a start with parallel spins.", "The band gap is indirect, from a point near k = (0.64, 0, −0.1) to Γ. The least direct gap lies at Γ. Here k is in the reciprocal axes of the conventional cell."]}, "run_times": {"relaxation_and_ground_state": ["The learned potential PET-MAD, first guess at the structure, which DFT may not use (22 atoms): 17 s on 4 vCPUs (Intel Xeon).", "r²SCAN single point, 3 runs (22 atoms): from 9 s (48 k-points, spin-polarised) to 18 s (192 k-points) on 4 vCPUs (Intel Xeon), summing to 41 s.", "r²SCAN relaxation, 2 runs (22 atoms, 6 steps): 17 s (48 k-points) and 17 s (30 k-points) on 4 vCPUs (Intel Xeon).", "r²SCAN single point with band energies, 2 runs (22 atoms, 48 k-points): 18 s (bands at 117 k-points) and 21 s (bands at 16 k-points) on 4 vCPUs.", "Together these used 8.7 vCPU-minutes."]}}